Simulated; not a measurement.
{"series": "on α-cristobalite SiO₂(101) with 4.9 single silanols per nm²: first TaCl₅ binds at O–H and loses Cl as HCl; and in this step a molecule swaps Et for the grafted group's Cl", "what_changes": "the molecule", "about": "These values are gathered from the members' own records, and the series may have further members that aren't given here. A pair of members is compared in the methods that have both. The methods disagree on it if two put it in opposite orders, each by more than any stated margin, and it's otherwise too close to tell if one is within that margin. Signs are counted likewise. A percentage is null where the mean size is within the margin. Agreement between methods doesn't show that they're right.", "quantities": [{"quantity": "the barrier from the lowest earlier minimum on the surface to the saddle, in eV", "methods_and_checks": [{"for": ["AlEt₃ monomer", "ZnEt₂"], "about": "Plane-wave PAW DFT on slabs in the DFT code, with no zero-point terms. A learned potential proposed the structures, r²SCAN+rVV10 converged them, and any other method is a single point on those. This sort of step hasn't been checked against measurements. Where 17 of our saddles' energies from the gas were set against experiments, mostly for small molecules on silicon and metals, r²SCAN+rVV10 was off by 0.38 eV on average (70% of their mean size), and too low in 16. On the same structures the error was 0.30 eV (55%) in rev-vdW-DF2, 0.28 eV (51%) in RPBE. RPBE has no dispersion term, so can put a state that dispersion binds, as it does a large adsorbed molecule, far too high. The methods' agreement is therefore also counted without it. A value “on a cluster” is a hybrid's on the slab, corrected to the named method on a cluster that is cut from it, and so isn't independent of that hybrid's."}, {"for": ["BEt₃"], "about": "Plane-wave PAW DFT on slabs in the DFT code, with no zero-point terms. A learned potential proposed the structures, r²SCAN+rVV10 converged them, and any other method is a single point on those. This sort of step hasn't been checked against measurements. Where 17 of our saddles' energies from the gas were set against experiments, mostly for small molecules on silicon and metals, r²SCAN+rVV10 was off by 0.38 eV on average (70% of their mean size), and too low in 16. On the same structures the error was 0.30 eV (55%) in rev-vdW-DF2, 0.28 eV (51%) in RPBE. RPBE has no dispersion term, so can put a state that dispersion binds, as it does a large adsorbed molecule, far too high. The methods' agreement is therefore also counted without it."}], "members": [{"member": "AlEt₃ monomer", "note": "Its own record lists a doubt.", "r²SCAN+rVV10": 0.42, "HSE06-D3(BJ)": 0.36, "rev-vdW-DF2": 0.38, "RPBE": 0.06}, {"member": "BEt₃", "note": "Its own record lists a doubt.", "r²SCAN+rVV10": 1.22, "HSE06-D3(BJ)": 1.13, "rev-vdW-DF2": 1.15, "RPBE": 1.01, "ωB97M-V": 1.24}, {"member": "ZnEt₂", "note": "A path with no barrier was found."}], "agreement": {"margin": 0.03, "all methods but RPBE": {"on_each_member's_sign": {"agree": 2, "disagree": 0}, "on_each_pair's_order": {"agree": 1, "disagree": 0}}, "all methods": {"on_each_member's_sign": {"agree": 2, "disagree": 0}, "on_each_pair's_order": {"agree": 1, "disagree": 0}}, "HSE06-D3(BJ) against r²SCAN+rVV10": {"on_each_member's_sign": {"agree": 2, "disagree": 0}, "on_each_pair's_order": {"agree": 1, "disagree": 0}, "mean_difference": -0.075, "mean_absolute_difference_as_percent_of_the_mean_size": 9.1, "mean_absolute_difference_in_changes_between_members_as_percent_of_their_mean_size": 3.8}, "rev-vdW-DF2 against r²SCAN+rVV10": {"on_each_member's_sign": {"agree": 2, "disagree": 0}, "on_each_pair's_order": {"agree": 1, "disagree": 0}, "mean_difference": -0.055, "mean_absolute_difference_as_percent_of_the_mean_size": 6.7, "mean_absolute_difference_in_changes_between_members_as_percent_of_their_mean_size": 3.8}, "RPBE against r²SCAN+rVV10": {"on_each_member's_sign": {"agree": 2, "disagree": 0}, "on_each_pair's_order": {"agree": 1, "disagree": 0}, "mean_difference": -0.285, "mean_absolute_difference_as_percent_of_the_mean_size": 34.8, "mean_absolute_difference_in_changes_between_members_as_percent_of_their_mean_size": 18.8}}}, {"quantity": "the largest rise on the whole way from the reactants to the products, any desorption included, in eV", "methods_and_checks": [{"for": ["AlEt₃ monomer", "ZnEt₂"], "about": "Plane-wave PAW DFT on slabs in the DFT code, with no zero-point terms. A learned potential proposed the structures, r²SCAN+rVV10 converged them, and any other method is a single point on those. This sort of step hasn't been checked against measurements. Where 17 of our saddles' energies from the gas were set against experiments, mostly for small molecules on silicon and metals, r²SCAN+rVV10 was off by 0.38 eV on average (70% of their mean size), and too low in 16. On the same structures the error was 0.30 eV (55%) in rev-vdW-DF2, 0.28 eV (51%) in RPBE. RPBE has no dispersion term, so can put a state that dispersion binds, as it does a large adsorbed molecule, far too high. The methods' agreement is therefore also counted without it. A value “on a cluster” is a hybrid's on the slab, corrected to the named method on a cluster that is cut from it, and so isn't independent of that hybrid's."}, {"for": ["BEt₃"], "about": "Plane-wave PAW DFT on slabs in the DFT code, with no zero-point terms. A learned potential proposed the structures, r²SCAN+rVV10 converged them, and any other method is a single point on those. This sort of step hasn't been checked against measurements. Where 17 of our saddles' energies from the gas were set against experiments, mostly for small molecules on silicon and metals, r²SCAN+rVV10 was off by 0.38 eV on average (70% of their mean size), and too low in 16. On the same structures the error was 0.30 eV (55%) in rev-vdW-DF2, 0.28 eV (51%) in RPBE. RPBE has no dispersion term, so can put a state that dispersion binds, as it does a large adsorbed molecule, far too high. The methods' agreement is therefore also counted without it."}], "members": [{"member": "AlEt₃ monomer", "note": "Its own record lists a doubt.", "r²SCAN+rVV10": 1.46, "HSE06-D3(BJ)": 1.42, "rev-vdW-DF2": 1.24, "RPBE": 0.18, "ωB97M-V on a cluster": 1.48}, {"member": "BEt₃", "note": "Its own record lists a doubt.", "r²SCAN+rVV10": 1.22, "HSE06-D3(BJ)": 1.13, "rev-vdW-DF2": 1.15, "RPBE": 1.48, "ωB97M-V": 1.24}, {"member": "ZnEt₂", "note": "A path with no barrier was found. The rise from the adsorbed complex is unknown."}], "agreement": {"margin": 0.03, "all methods but RPBE and ωB97M-V on a cluster": {"on_each_member's_sign": {"agree": 2, "disagree": 0}, "on_each_pair's_order": {"agree": 1, "disagree": 0}}, "all methods": {"on_each_member's_sign": {"agree": 2, "disagree": 0}, "on_each_pair's_order": {"agree": 0, "disagree": 1}}, "HSE06-D3(BJ) against r²SCAN+rVV10": {"on_each_member's_sign": {"agree": 2, "disagree": 0}, "on_each_pair's_order": {"agree": 1, "disagree": 0}, "mean_difference": -0.065, "mean_absolute_difference_as_percent_of_the_mean_size": 4.9, "mean_absolute_difference_in_changes_between_members_as_percent_of_their_mean_size": 20.8}, "rev-vdW-DF2 against r²SCAN+rVV10": {"on_each_member's_sign": {"agree": 2, "disagree": 0}, "on_each_pair's_order": {"agree": 1, "disagree": 0}, "mean_difference": -0.145, "mean_absolute_difference_as_percent_of_the_mean_size": 10.8, "mean_absolute_difference_in_changes_between_members_as_percent_of_their_mean_size": 62.5}, "RPBE against r²SCAN+rVV10": {"on_each_member's_sign": {"agree": 2, "disagree": 0}, "on_each_pair's_order": {"agree": 0, "disagree": 1}, "mean_difference": -0.51, "mean_absolute_difference_as_percent_of_the_mean_size": 57.5, "mean_absolute_difference_in_changes_between_members_as_percent_of_their_mean_size": 641.7}}}, {"quantity": "the saddle's energy from the gas, in eV", "methods_and_checks": [{"for": ["AlEt₃ monomer", "ZnEt₂"], "about": "Plane-wave PAW DFT on slabs in the DFT code, with no zero-point terms. A learned potential proposed the structures, r²SCAN+rVV10 converged them, and any other method is a single point on those. This sort of step hasn't been checked against measurements. Where 17 of our saddles' energies from the gas were set against experiments, mostly for small molecules on silicon and metals, r²SCAN+rVV10 was off by 0.38 eV on average (70% of their mean size), and too low in 16. On the same structures the error was 0.30 eV (55%) in rev-vdW-DF2, 0.28 eV (51%) in RPBE. RPBE has no dispersion term, so can put a state that dispersion binds, as it does a large adsorbed molecule, far too high. The methods' agreement is therefore also counted without it. A value “on a cluster” is a hybrid's on the slab, corrected to the named method on a cluster that is cut from it, and so isn't independent of that hybrid's."}, {"for": ["BEt₃"], "about": "Plane-wave PAW DFT on slabs in the DFT code, with no zero-point terms. A learned potential proposed the structures, r²SCAN+rVV10 converged them, and any other method is a single point on those. This sort of step hasn't been checked against measurements. Where 17 of our saddles' energies from the gas were set against experiments, mostly for small molecules on silicon and metals, r²SCAN+rVV10 was off by 0.38 eV on average (70% of their mean size), and too low in 16. On the same structures the error was 0.30 eV (55%) in rev-vdW-DF2, 0.28 eV (51%) in RPBE. RPBE has no dispersion term, so can put a state that dispersion binds, as it does a large adsorbed molecule, far too high. The methods' agreement is therefore also counted without it."}], "members": [{"member": "AlEt₃ monomer", "note": "Its own record lists a doubt.", "r²SCAN+rVV10": -0.92, "HSE06-D3(BJ)": -1.04, "rev-vdW-DF2": -0.77, "RPBE": 0.18, "ωB97M-V on a cluster": -0.99}, {"member": "BEt₃", "note": "Its own record lists a doubt.", "r²SCAN+rVV10": 0.62, "HSE06-D3(BJ)": 0.51, "rev-vdW-DF2": 0.65, "RPBE": 1.48, "ωB97M-V": 0.59}, {"member": "ZnEt₂", "note": "A path with no barrier was found."}], "agreement": {"margin": 0.03, "all methods but RPBE and ωB97M-V on a cluster": {"on_each_member's_sign": {"agree": 2, "disagree": 0}, "on_each_pair's_order": {"agree": 1, "disagree": 0}}, "all methods": {"on_each_member's_sign": {"agree": 1, "disagree": 1}, "on_each_pair's_order": {"agree": 1, "disagree": 0}}, "HSE06-D3(BJ) against r²SCAN+rVV10": {"on_each_member's_sign": {"agree": 2, "disagree": 0}, "on_each_pair's_order": {"agree": 1, "disagree": 0}, "mean_difference": -0.115, "mean_absolute_difference_as_percent_of_the_mean_size": 14.9, "mean_absolute_difference_in_changes_between_members_as_percent_of_their_mean_size": 0.6}, "rev-vdW-DF2 against r²SCAN+rVV10": {"on_each_member's_sign": {"agree": 2, "disagree": 0}, "on_each_pair's_order": {"agree": 1, "disagree": 0}, "mean_difference": 0.09, "mean_absolute_difference_as_percent_of_the_mean_size": 11.7, "mean_absolute_difference_in_changes_between_members_as_percent_of_their_mean_size": 7.8}, "RPBE against r²SCAN+rVV10": {"on_each_member's_sign": {"agree": 1, "disagree": 1}, "on_each_pair's_order": {"agree": 1, "disagree": 0}, "mean_difference": 0.98, "mean_absolute_difference_as_percent_of_the_mean_size": 127.3, "mean_absolute_difference_in_changes_between_members_as_percent_of_their_mean_size": 15.6}}}, {"quantity": "the adsorption energy, in eV", "methods_and_checks": [{"for": ["AlEt₃ monomer", "ZnEt₂"], "about": "Plane-wave PAW DFT on slabs in the DFT code, with no zero-point terms. A learned potential proposed the structures, r²SCAN+rVV10 converged them, and any other method is a single point on those. This sort of step hasn't been checked against measurements. Where 17 of our saddles' energies from the gas were set against experiments, mostly for small molecules on silicon and metals, r²SCAN+rVV10 was off by 0.38 eV on average (70% of their mean size), and too low in 16. On the same structures the error was 0.30 eV (55%) in rev-vdW-DF2, 0.28 eV (51%) in RPBE. RPBE has no dispersion term, so can put a state that dispersion binds, as it does a large adsorbed molecule, far too high. The methods' agreement is therefore also counted without it. A value “on a cluster” is a hybrid's on the slab, corrected to the named method on a cluster that is cut from it, and so isn't independent of that hybrid's."}, {"for": ["BEt₃"], "about": "Plane-wave PAW DFT on slabs in the DFT code, with no zero-point terms. A learned potential proposed the structures, r²SCAN+rVV10 converged them, and any other method is a single point on those. This sort of step hasn't been checked against measurements. Where 17 of our saddles' energies from the gas were set against experiments, mostly for small molecules on silicon and metals, r²SCAN+rVV10 was off by 0.38 eV on average (70% of their mean size), and too low in 16. On the same structures the error was 0.30 eV (55%) in rev-vdW-DF2, 0.28 eV (51%) in RPBE. RPBE has no dispersion term, so can put a state that dispersion binds, as it does a large adsorbed molecule, far too high. The methods' agreement is therefore also counted without it."}], "members": [{"member": "AlEt₃ monomer", "note": "Its own record lists a doubt.", "r²SCAN+rVV10": -1.34, "HSE06-D3(BJ)": -1.4, "rev-vdW-DF2": -1.15, "RPBE": 0.12}, {"member": "BEt₃", "note": "Its own record lists a doubt.", "r²SCAN+rVV10": -0.6, "HSE06-D3(BJ)": -0.61, "rev-vdW-DF2": -0.5, "RPBE": 0.46, "ωB97M-V": -0.65}, {"member": "ZnEt₂", "r²SCAN+rVV10": -0.71, "HSE06-D3(BJ)": -0.71, "rev-vdW-DF2": -0.55, "RPBE": 0.59, "ωB97M-V on a cluster": -0.71}], "agreement": {"margin": 0.03, "all methods but RPBE and ωB97M-V on a cluster": {"on_each_member's_sign": {"agree": 3, "disagree": 0}, "on_each_pair's_order": {"agree": 3, "disagree": 0}}, "all methods": {"on_each_member's_sign": {"agree": 0, "disagree": 3}, "on_each_pair's_order": {"agree": 2, "disagree": 1}}, "HSE06-D3(BJ) against r²SCAN+rVV10": {"on_each_member's_sign": {"agree": 3, "disagree": 0}, "on_each_pair's_order": {"agree": 3, "disagree": 0}, "mean_difference": -0.0233, "mean_absolute_difference_as_percent_of_the_mean_size": 2.6, "mean_absolute_difference_in_changes_between_members_as_percent_of_their_mean_size": 8.1}, "rev-vdW-DF2 against r²SCAN+rVV10": {"on_each_member's_sign": {"agree": 3, "disagree": 0}, "on_each_pair's_order": {"agree": 3, "disagree": 0}, "mean_difference": 0.15, "mean_absolute_difference_as_percent_of_the_mean_size": 17.0, "mean_absolute_difference_in_changes_between_members_as_percent_of_their_mean_size": 12.2}, "RPBE against r²SCAN+rVV10": {"on_each_member's_sign": {"agree": 0, "disagree": 3}, "on_each_pair's_order": {"agree": 2, "disagree": 1}, "mean_difference": 1.27, "mean_absolute_difference_as_percent_of_the_mean_size": 144.2, "mean_absolute_difference_in_changes_between_members_as_percent_of_their_mean_size": 54.1}}}, {"quantity": "the reaction energy, in eV", "methods_and_checks": [{"for": ["AlEt₃ monomer", "ZnEt₂"], "about": "Plane-wave PAW DFT on slabs in the DFT code, with no zero-point terms. A learned potential proposed the structures, r²SCAN+rVV10 converged them, and any other method is a single point on those. This sort of step hasn't been checked against measurements. Where 17 of our saddles' energies from the gas were set against experiments, mostly for small molecules on silicon and metals, r²SCAN+rVV10 was off by 0.38 eV on average (70% of their mean size), and too low in 16. On the same structures the error was 0.30 eV (55%) in rev-vdW-DF2, 0.28 eV (51%) in RPBE. RPBE has no dispersion term, so can put a state that dispersion binds, as it does a large adsorbed molecule, far too high. The methods' agreement is therefore also counted without it. A value “on a cluster” is a hybrid's on the slab, corrected to the named method on a cluster that is cut from it, and so isn't independent of that hybrid's."}, {"for": ["BEt₃"], "about": "Plane-wave PAW DFT on slabs in the DFT code, with no zero-point terms. A learned potential proposed the structures, r²SCAN+rVV10 converged them, and any other method is a single point on those. This sort of step hasn't been checked against measurements. Where 17 of our saddles' energies from the gas were set against experiments, mostly for small molecules on silicon and metals, r²SCAN+rVV10 was off by 0.38 eV on average (70% of their mean size), and too low in 16. On the same structures the error was 0.30 eV (55%) in rev-vdW-DF2, 0.28 eV (51%) in RPBE. RPBE has no dispersion term, so can put a state that dispersion binds, as it does a large adsorbed molecule, far too high. The methods' agreement is therefore also counted without it."}], "members": [{"member": "AlEt₃ monomer", "note": "Its own record lists a doubt. In RPBE another of its products lies lower.", "r²SCAN+rVV10": -0.52, "HSE06-D3(BJ)": -0.56, "rev-vdW-DF2": -0.44, "RPBE": -0.44}, {"member": "BEt₃", "note": "Its own record lists a doubt. In RPBE another of its products lies lower.", "r²SCAN+rVV10": 0.37, "HSE06-D3(BJ)": 0.3, "rev-vdW-DF2": 0.4, "RPBE": 0.33, "ωB97M-V": 0.29}, {"member": "ZnEt₂", "note": "In RPBE another of its products lies lower.", "r²SCAN+rVV10": -0.33, "HSE06-D3(BJ)": -0.41, "rev-vdW-DF2": -0.26, "RPBE": -0.25}], "agreement": {"margin": 0.03, "all methods but RPBE": {"on_each_member's_sign": {"agree": 3, "disagree": 0}, "on_each_pair's_order": {"agree": 3, "disagree": 0}}, "all methods": {"on_each_member's_sign": {"agree": 3, "disagree": 0}, "on_each_pair's_order": {"agree": 3, "disagree": 0}}, "HSE06-D3(BJ) against r²SCAN+rVV10": {"on_each_member's_sign": {"agree": 3, "disagree": 0}, "on_each_pair's_order": {"agree": 3, "disagree": 0}, "mean_difference": -0.0633, "mean_absolute_difference_as_percent_of_the_mean_size": 15.6, "mean_absolute_difference_in_changes_between_members_as_percent_of_their_mean_size": 4.5}, "rev-vdW-DF2 against r²SCAN+rVV10": {"on_each_member's_sign": {"agree": 3, "disagree": 0}, "on_each_pair's_order": {"agree": 3, "disagree": 0}, "mean_difference": 0.06, "mean_absolute_difference_as_percent_of_the_mean_size": 14.8, "mean_absolute_difference_in_changes_between_members_as_percent_of_their_mean_size": 5.6}, "RPBE against r²SCAN+rVV10": {"on_each_member's_sign": {"agree": 3, "disagree": 0}, "on_each_pair's_order": {"agree": 3, "disagree": 0}, "mean_difference": 0.04, "mean_absolute_difference_as_percent_of_the_mean_size": 16.4, "mean_absolute_difference_in_changes_between_members_as_percent_of_their_mean_size": 13.5}}}]}